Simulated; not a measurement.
{"formula": "UO2F2", "space_group": "R-3m", "property": "band gap", "method": {"name": "HSE06, without phonons or spin–orbit coupling, but for the values that name the coupling", "program": "dft"}, "notes": ["The change that spin–orbit coupling makes to the gap is from HSE06 made self-consistent with it."], "caution": "The crystal's structure or ground state is in some doubt; see the notes after the results.", "structure": {"cell": {"a": 4.208, "c": 14.994}, "sites": [["U", "3a", 0, 0, 0], ["O", "6c", 0, 0, 0.1166], ["F", "6c", 0, 0, 0.3361]], "relaxed_in": "r²SCAN+rVV10", "starting_structure": "a calculated one from the Materials Project"}, "values": {"band_gap_eV": 5.0, "gap_type": "direct", "valence_top_at": "Γ", "conduction_bottom_at": "Γ", "least_direct_gap_eV": 5.0, "band_gap_with_spin_orbit_eV": 4.5, "least_direct_gap_with_spin_orbit_eV": 4.5}, "ground_state": {"method": "r²SCAN+rVV10", "program": "dft", "energy_above_hull_meV_per_atom": 0, "band_gap_eV": 2.72, "band_gap_with_spin_orbit_eV": 2.17, "magnetic_order": "none"}, "notes_on_the_results": {"notes": ["A uranyl group also absorbs light from about 2.5 eV (Skrodzki et al., 2018, Sci. Rep. 8, 11629), by an excitation within the group, which a band gap leaves out.", "The remaining notes are on the crystal's structure and ground state.", "Learned potentials relaxed some other structures of this formula and put them higher, and DFT didn't calculate them, so one may still be lower."]}, "run_times": {"this_property": ["HSE06 single point with band energies (5 atoms, 196 k-points, bands at 3 k-points): 23 s on 16 vCPUs (AMD EPYC).", "HSE06 single point (5 atoms, 4×4×4 k-mesh): 6 s on 16 vCPUs (AMD EPYC).", "HSE06+SOC single point (5 atoms, 4×4×4 k-mesh): 15 s on 16 vCPUs (AMD EPYC).", "Together these used 12 vCPU-minutes."]}}